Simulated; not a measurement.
{"title": "HF adding across the Si–N back bond (to *NH) of (*N)₂(*NH)SiF, with H₂O as the proton's relay, on β-Si₃N₄(0001) with 6.0 NH₂ and 6.0 NH per nm² (strained by -2%)", "sort": "addition across a back bond", "process": "chemical etching, by neutral molecules or atoms in a vacuum, with no ions, light or solvent", "equation": "(*N)₂(*NH)SiF + HF(g) + H₂O(g) → (*N)₂SiF₂···*NH₂ + H₂O(g)", "notation": "A star marks an atom that is bound to the rest of the solid, a dot a dangling bond, and (g) one molecule or atom in the gas.", "surface": "β-Si₃N₄(0001) with 6.0 NH₂ and 6.0 NH per nm². The slab was compressed by 2% along both directions of its plane, and its held atoms kept their heights. On the reacting Si atom, F took the place of NH₂.", "molecules": ["HF, hydrogen fluoride", "H₂O, water"], "series": [{"series": "A molecule breaks one of a surface atom's bonds (the etchant: HF; the surface: β-Si₃N₄(0001) with 6.0 NH₂ and 6.0 NH per nm²; the site: 1; the bond: to *NH (a back bond); the atom's end groups: F; the atom's bonds to the solid: 3; the strain, in %: -2)", "what_changes": "the proton's relay", "here": "H₂O"}, {"series": "A molecule breaks one of a surface atom's bonds (the etchant: HF; the proton's relay: H₂O; the surface: β-Si₃N₄(0001) with 6.0 NH₂ and 6.0 NH per nm²; the site: 1; the bond: to *NH (a back bond); the atom's end groups: F; the atom's bonds to the solid: 3)", "what_changes": "the strain, in %", "here": "-2"}], "method": {"slab": "The slab was cut from the bulk crystal, with five atomic planes. Its lowest layers are held at the bulk's places, and their cut bonds are capped with H. Its top was annealed with the learned potential PET-MAD-S 1.6, and r²SCAN+rVV10 then chose among several forms. For this record DFT relaxed all but the 60 held atoms of the slab's 157 (Si₄₅N₆₈H₄₃F), in a periodic cell of 12.89 by 12.89 Å at 120° (1.44 nm²) that is 25 Å high. The cell's sides and the held atoms' places were set beforehand, with our DFT code, another plane-wave PAW code.", "dft": "Plane-wave PAW DFT in VASP 6.6.1, with a cutoff of 500 eV, the Γ point alone, Gaussian smearing of 0.01 eV and a dipole correction. Each gas is one molecule in a box, at the same cutoff. The PAW datasets are VASP's F_GW_new, H_GW, N_GW_new, O_GW_new and Si, whose projectors are applied in real space on slabs. Structures were converged on r²SCAN+rVV10's own forces, to 0.03 eV/Å unless a doubt says otherwise, by our optimiser, in which a learned potential only chooses the next point. Each energy is then a single point from a fresh start, with its total moment held at a whole number. Where a closed shell on a slab had orbitals that polarise easily, or a narrow gap, a start with opposed moments was tried too, and a triplet if that won, if the gap was narrow or, in r²SCAN+rVV10, if one atom had filled and empty levels close together. A molecule with a small gap was tried at other total moments. Other methods began from r²SCAN+rVV10's moments, and on a slab kept an open shell's total. The lowest state is given, and that search can miss a lower one. The values in HSE06-D3(BJ), rev-vdW-DF2 and RPBE are such single points on r²SCAN+rVV10's structures, and not those methods' own minima or saddles. RPBE has no dispersion term, so can put a state that dispersion binds, as it does a large adsorbed molecule, far too high. Short launches in RPBE start each run, seed its spins, and print the charges of r²SCAN+rVV10's orbitals, which they then hold still. Their energies and forces, of which VASP can warn, aren't used. HSE06's exact exchange is on VASP's coarser grid (PRECFOCK = Fast), which by an estimate puts about 1% of such cases off by 0.02 to 0.05 eV, or over 10% of a small value.", "search": "Paths were searched with the potential PET-MAD (PET-MAD-S 1.6, learned from r²SCAN without spin), with D3(BJ) added. From 1 choice of reacting atoms it relaxed 179 poses with the bonds half made, tried to climb from 26 of them to saddles, and drove the bonds from 16 other starts, and found 40 paths, repeats included. 7 of the lowest paths were then tried in DFT. The record gives one that runs downhill from the gas if there is one, and otherwise the lowest, preferring those without side reactions. Each saddle has a negative curvature in DFT, and was followed down on both sides. A lower path, or another reaction altogether, may exist. Any barrier between the gas and the path's start wasn't searched for in DFT. Beside those counts, a second search from 40 new starts, with another learned potential, offered DFT one further path. The lowest product was also sought by a second search, from new starts. Adsorbed forms were then sought again, by 353 relaxations on PET-MAD, this time also keeping those in which a proton passes to a base. Some began on the nearby NH₂ groups, which was only tried for hydrogen halides. DFT relaxed 4 of the new forms.", "clusters": "A value “on a cluster” is the slab's in HSE06-D3(BJ), plus the named method's less HSE06-D3(BJ)'s on H15F2N5OSi3, which is cut from each structure around the reacting atoms, with H on its 9 cut bonds. A gas is its own cluster. Those runs are PySCF's, all-electron and scalar-relativistic (X2C), with density fitting and no counterpoise correction. The functionals are in x2c-TZVPPall with added diffuse functions, and the VV10 and rVV10 terms are evaluated on densities that were converged without them. CCSD(T) is on restricted Hartree–Fock orbitals in x2c-TZVPPall, with a frozen core, and without the empty natural orbitals that MP2 and HSE06 hardly fill. MP2 adds those orbitals and the step to x2c-QZVPPall with diffuse functions, without extrapolating. Whatever the cluster leaves out, such as most of a molecule's binding by dispersion, stays the hybrid's. As a test of the cut, the change from r²SCAN+rVV10 to HSE06-D3(BJ) in the barrier differs by 0.00 eV between cluster and slab, or 0% of that value. In six steps of deposition, ωB97M-V's values on a cluster lay a mean 0.07 eV (6%) from its values on the whole slab in our DFT code, mostly binding more, and 0.19 eV (25%) for one adsorption.", "zero_point_terms": "They are harmonic, from the vibrations of 12 atoms at and around the reacting bonds, with all the others held. DFT's are from central differences of 0.03 Å, which soften the turning of an X–H, so that a free H₂'s or HF's reads up to about 200i cm⁻¹. "}, "known_errors": ["Where 17 saddles from the same search were set against experiments, mostly for small molecules on silicon and metals, r²SCAN+rVV10's energy from the gas was off by 0.38 eV on average (70% of their mean size), and too low in 16. Against seven measured activation energies of eliminations from silanes, halodisilanes and germanes in the gas, r²SCAN+rVV10 with zero-point terms was off by 0.18 eV on average (8%), and missed our mark on the changes between like reactions (0.28 eV off, or about 100% of their mean size). On those molecules ωB97M-V (7%) and CCSD(T) (5%) met our marks. The highest step of one atom's removal didn't predict the measured activation energies of eight whole etches of Si and SiO₂, and missed our mark. Three of those, all by halogens or their atoms, had a stage for which no path to a stable product was found, and the other five were off by 0.8 eV on average (about 80%). These checks, and any counts of repeated searches, are from calculations in our DFT code, another code. The quickest 26 of 28 steps that were searched afresh in both codes had the same sort of outcome, though in one a search found only a part of the path. Their r²SCAN+rVV10 barriers and other energies differed by a mean 0.018 eV (under 2%), and by at most 0.05 eV but for two reaction energies (0.13 and 0.28 eV), whose searches probably found different products. The other 2 weren't compared.", "In a random 44 steps with a whole barrier, a harder search from another seed moved that by a mean 0.04 eV (3%), and lowered no highest saddle by over 0.05 eV, but in two it found only a barrier 0.3 or 0.5 eV (5 or 48%) higher. Of eight with a partial or stray path, it lowered one by 1.05 eV (75% of those barriers' mean). Of 11 with no barrier, it gave a saddle in one. ", "Energies are electronic ones, extrapolated to no smearing, with no zero-point, thermal or entropy terms and no spin–orbit coupling. They hold for this slab and coverage, and the slab's size wasn't varied for this case.", "A lower adsorbed form may still lie nearby. "], "doubts": ["The crystal's own narrow channels run straight through the slab, to its held back.", "Some of these results are doubtful; see the notes after them."], "reacting_bonds": {"mechanism_searched": "The reacting Si atom gains F, and its N gains H. The proton goes by way of H₂O, which takes it and gives up one of its own. The learned potential found no product in which those two stay apart, so they may keep a dative bond (···).", "site_and_mechanism": "by a relay", "bonds_to_form": ["Si85–F158", "O160–H159", "N99–H161"], "bonds_to_break": ["F158–H159", "O160–H161"], "bonds_free_to_break_or_stay": ["Si85–N99"]}, "outcome": "Two saddles were found on the path. The step's largest rise is from the adsorbed complex to the products apart.", "values": [{"quantity": "barrier", "definition": "The energy of saddle 2 less that of the adsorbed complex. It's the path's largest rise from a minimum to a later saddle. The path itself starts 0.08 eV above the latter, and no barrier between those two was calculated. Each method takes its own largest such value, among the sound states that it calculated, so in ωB97M-V on a cluster it's from the adsorbed complex to saddle 1.", "eV": {"r²SCAN+rVV10": 1.27, "CCSD(T) on a cluster": 1.54, "HSE06-D3(BJ)": 1.42, "rev-vdW-DF2": 1.29, "RPBE": 1.59, "ωB97M-V on a cluster": 1.5}, "agreement": "The slab's 3 methods with dispersion span 0.15 eV, or 12% of r²SCAN+rVV10's value.", "zero_point_term_to_add_eV": {"r²SCAN+rVV10": -0.01}}, {"quantity": "saddle's energy from the gas", "definition": "The energy of saddle 2 less that of the reactants apart. It's negative where the saddle lies below the gas's level. Each method takes its own largest such value, among the sound states that it calculated, so in ωB97M-V on a cluster it's from the reactants apart to saddle 1.", "eV": {"r²SCAN+rVV10": -0.1, "CCSD(T) on a cluster": 0.34, "HSE06-D3(BJ)": 0.13, "rev-vdW-DF2": 0.01, "RPBE": 0.88, "ωB97M-V on a cluster": 0.25}, "agreement": "The slab's 3 methods with dispersion disagree on the sign, and span 0.23 eV. RPBE, without dispersion, has the opposite sign to r²SCAN+rVV10. CCSD(T) on a cluster has the opposite sign to r²SCAN+rVV10. ωB97M-V on a cluster has the opposite sign to r²SCAN+rVV10.", "zero_point_term_to_add_eV": {"r²SCAN+rVV10": 0.18}}, {"quantity": "reverse barrier", "definition": "The energy of saddle 1 less that of intermediate 1. It's the largest such rise on the way back from the path's end.", "eV": {"r²SCAN+rVV10": 0.81, "CCSD(T) on a cluster": 0.89, "HSE06-D3(BJ)": 0.79, "rev-vdW-DF2": 0.75, "RPBE": 0.85, "ωB97M-V on a cluster": 0.92}, "agreement": "The slab's 3 methods with dispersion span 0.06 eV, or 7% of r²SCAN+rVV10's value.", "zero_point_term_to_add_eV": {"r²SCAN+rVV10": -0.18}}, {"quantity": "largest rise", "definition": "Each method's own largest rise from one state to a later one, between the reactants and the products, among the states that it calculated. In r²SCAN+rVV10 it's from the adsorbed complex to the products apart.", "eV": {"r²SCAN+rVV10": 1.53, "CCSD(T) on a cluster": 1.59, "HSE06-D3(BJ)": 1.6, "rev-vdW-DF2": 1.52, "RPBE": 1.59, "ωB97M-V on a cluster": 1.57}, "agreement": "The slab's 3 methods with dispersion span 0.08 eV, or 5% of r²SCAN+rVV10's value.", "zero_point_term_to_add_eV": {"r²SCAN+rVV10": -0.05}}, {"quantity": "adsorption energy", "definition": "The energy of the adsorbed complex less that of the reactants apart. It's negative where the gas binds, before it reacts. Only places near the reacting sites were searched.", "eV": {"r²SCAN+rVV10": -1.38, "CCSD(T) on a cluster": -1.2, "HSE06-D3(BJ)": -1.29, "rev-vdW-DF2": -1.28, "RPBE": -0.71, "ωB97M-V on a cluster": -1.25}, "agreement": "The slab's 3 methods with dispersion agree on the sign, and span 0.10 eV, or 7% of r²SCAN+rVV10's value. RPBE, without dispersion, has the same sign as r²SCAN+rVV10.", "zero_point_term_to_add_eV": {"r²SCAN+rVV10": 0.19}}, {"quantity": "reaction energy", "definition": "The energy of the products apart less that of the reactants apart. It's negative where the step releases energy. The surface after was relaxed from this path's end, and may not be in its lowest form.", "eV": {"r²SCAN+rVV10": 0.15, "CCSD(T) on a cluster": 0.39, "HSE06-D3(BJ)": 0.31, "rev-vdW-DF2": 0.24, "RPBE": 0.78, "ωB97M-V on a cluster": 0.32}, "agreement": "The slab's 3 methods with dispersion agree on the sign, and span 0.16 eV, or 107% of r²SCAN+rVV10's value. RPBE, without dispersion, has the same sign as r²SCAN+rVV10.", "zero_point_term_to_add_eV": {"r²SCAN+rVV10": 0.14}}, {"quantity": "reaction energy before anything leaves", "definition": "The energy of the path's end less that of the reactants apart.", "eV": {"r²SCAN+rVV10": -0.34, "CCSD(T) on a cluster": -0.01, "HSE06-D3(BJ)": -0.12, "rev-vdW-DF2": -0.18, "RPBE": 0.69, "ωB97M-V on a cluster": -0.1}, "agreement": "The slab's 3 methods with dispersion agree on the sign, and span 0.22 eV, or 65% of r²SCAN+rVV10's value. RPBE, without dispersion, has the opposite sign to r²SCAN+rVV10.", "zero_point_term_to_add_eV": {"r²SCAN+rVV10": 0.22}}, {"quantity": "desorption energy of what leaves", "definition": "The energy of the products apart less that of the path's end. It includes the surface's relaxation afterwards, and no barrier to it was searched for.", "eV": {"r²SCAN+rVV10": 0.49, "CCSD(T) on a cluster": 0.4, "HSE06-D3(BJ)": 0.44, "rev-vdW-DF2": 0.42, "RPBE": 0.1, "ωB97M-V on a cluster": 0.42}, "agreement": "The slab's 3 methods with dispersion agree on the sign, and span 0.07 eV, or 14% of r²SCAN+rVV10's value. RPBE, without dispersion, has the same sign as r²SCAN+rVV10.", "zero_point_term_to_add_eV": {"r²SCAN+rVV10": -0.08}}], "rate_constants": {"about": "log₁₀ of rates in s⁻¹ over one saddle at one site, by harmonic transition-state theory. Each takes its method's energies, and r²SCAN+rVV10's quantum vibrations of the atoms that the zero-point terms cover, with those under 50 cm⁻¹ raised to that. The spread is that of the methods with dispersion. It isn't the whole error, since tunnelling, other paths, anharmonic motion and the other atoms' entropy are left out. None is given where a barrier is too low for the theory, or from a molecule that the method binds by under 3kT. They haven't been checked against measurements, and aren't rates of growth or etching.", "tables": [{"of": "From the adsorbed complex over saddle 2. The molecule can desorb instead, so this doesn't rank gases by how readily they react. The products lie above this saddle, so the whole step can be far slower. In ωB97M-V on a cluster another of the path's rises is larger, so there the step can be slower than this.", "rates": [{"celsius": 25, "log10_per_second": {"r²SCAN+rVV10": -9.3, "CCSD(T) on a cluster": -13.8, "HSE06-D3(BJ)": -11.8, "rev-vdW-DF2": -9.6, "RPBE": -14.6, "ωB97M-V on a cluster": -12.0}, "spread_in_decades": 4.5}, {"celsius": 250, "log10_per_second": {"r²SCAN+rVV10": -0.1, "CCSD(T) on a cluster": -2.6, "HSE06-D3(BJ)": -1.5, "rev-vdW-DF2": -0.2, "RPBE": -3.1, "ωB97M-V on a cluster": -1.6}, "spread_in_decades": 2.5}, {"celsius": 600, "log10_per_second": {"r²SCAN+rVV10": 4.8, "CCSD(T) on a cluster": 3.3, "HSE06-D3(BJ)": 4.0, "rev-vdW-DF2": 4.7, "RPBE": 3.0, "ωB97M-V on a cluster": 3.9}, "spread_in_decades": 1.5}]}, {"of": "Backwards from intermediate 1 over saddle 1. The molecule can desorb instead, so this doesn't rank gases by how readily they react. ", "rates": [{"celsius": 25, "log10_per_second": {"r²SCAN+rVV10": 2.4, "CCSD(T) on a cluster": 0.9, "HSE06-D3(BJ)": 2.6, "rev-vdW-DF2": 3.3, "RPBE": 1.6, "ωB97M-V on a cluster": 0.4}, "spread_in_decades": 2.9}, {"celsius": 250, "log10_per_second": {"r²SCAN+rVV10": 7.1, "CCSD(T) on a cluster": 6.3, "HSE06-D3(BJ)": 7.2, "rev-vdW-DF2": 7.6, "RPBE": 6.7, "ωB97M-V on a cluster": 6.0}, "spread_in_decades": 1.6}, {"celsius": 600, "log10_per_second": {"r²SCAN+rVV10": 9.6, "CCSD(T) on a cluster": 9.1, "HSE06-D3(BJ)": 9.7, "rev-vdW-DF2": 9.9, "RPBE": 9.4, "ωB97M-V on a cluster": 8.9}, "spread_in_decades": 1.0}]}]}, "notes": ["A separate search over sites and conformers found no product of this equation alone that lies more than 0.05 eV below this path's."], "states": {"about": "All of these are r²SCAN+rVV10's, unless a key names another method. An atom's number is its place in the cell, and a bonded neighbour is any atom within about 1.3 times the sum of the covalent radii, which at a saddle can be a mere contact. Energies count from the surface before the step, with any arriving gas far away. An imaginary wavenumber is from DFT's curvature along a direction that the optimiser's model gave, so its size is roughly a lower limit. Stiff vibrations are the harmonic ones above 1300 cm⁻¹, of the atoms around the reacting bonds alone. A slab's gap and edges are those of the whole thin slab at its k-points, surface states and underside included, so they aren't the material's own. Where a molecule has no bound empty level, its LUMO is a state of its box. The dipole is the whole cell's, and is positive where its positive end is on top. Bader's charges are from VASP's smooth valence density, in basins that critic2 found, and in tests lay up to 0.23 e from those of our DFT code (about 6% of Si's, and 10% of H's). ", "in_order": [{"state": "the surface before the step", "is": "a minimum", "lengths_Å": {"Si85–N99": 1.69}, "stiff_vibrations_per_cm": [3388], "bonded_neighbours_Å": {"Si85": "F157 1.61, N99 1.69, N94 1.70, N79 1.71", "N99": "H132 1.02, Si85 1.69, Si72 1.71"}, "bader_charges_e": {"Si85": 3.15, "N99": -2.03}, "gap_eV": {"r²SCAN+rVV10": 3.79, "HSE06-D3(BJ)": 4.23}, "band_edges_from_the_vacuum_eV": {"r²SCAN+rVV10": {"highest_filled": -4.36, "lowest_empty": -0.57}, "HSE06-D3(BJ)": {"highest_filled": -4.98, "lowest_empty": -0.75}}, "dipole_e_Å": 0.58, "angles_deg": {"Si85–N99–Si72": 125}}, {"state": "the first arriving gas", "is": "a molecule of HF", "lengths_Å": {"F158–H159": 0.92}, "stiff_vibrations_per_cm": [4055], "bonded_neighbours_Å": {"F158": "H159 0.92", "H159": "F158 0.92"}, "bader_charges_e": {"F158": -0.77, "H159": 0.77}, "homo_lumo_gap_eV": {"r²SCAN+rVV10": 9.72, "HSE06-D3(BJ)": 10.73}}, {"state": "the second arriving gas", "is": "a molecule of H₂O", "lengths_Å": {"O160–H161": 0.96}, "stiff_vibrations_per_cm": [1629, 3778, 3882], "bonded_neighbours_Å": {"O160": "H161 0.96, H162 0.96", "H161": "O160 0.96"}, "bader_charges_e": {"O160": -1.25, "H161": 0.62}, "homo_lumo_gap_eV": {"r²SCAN+rVV10": 7.19, "HSE06-D3(BJ)": 7.95}}, {"state": "the adsorbed complex", "is": "a minimum off the path, the lowest that was found with the gas whole, which may lie at another site", "energy_eV": -1.38, "lengths_Å": {"O160–H159": 1.47, "F158–H159": 1.0, "O160–H161": 1.01, "H161–N141": 1.73, "H162–N134": 2.07}, "stiff_vibrations_per_cm": [1689, 2585, 2966, 3387, 3533], "bonded_neighbours_Å": {"N134": "H138 1.01, H136 1.02, Si87 1.74", "N141": "H147 1.01, H142 1.02, Si90 1.74", "F158": "H159 1.00", "H159": "F158 1.00", "O160": "H162 0.98, H161 1.01", "H161": "O160 1.01", "H162": "O160 0.98"}, "bader_charges_e": {"N134": -1.66, "N141": -1.65, "F158": -0.82, "H159": 0.75, "O160": -1.31, "H161": 0.66, "H162": 0.62, "sum over the atoms from the gas": -0.1}, "gap_eV": {"r²SCAN+rVV10": 4.17, "HSE06-D3(BJ)": 4.7}, "dipole_e_Å": -0.12}, {"state": "the path's start", "is": "a minimum", "energy_eV": -1.3, "lengths_Å": {"Si85–F158": 7.29, "O160–H159": 1.51, "N99–H161": 3.41, "F158–H159": 0.98, "O160–H161": 0.98, "Si85–N99": 1.69}}, {"state": "saddle 1", "is": "a saddle", "energy_eV": -0.14, "lengths_Å": {"Si85–F158": 4.52, "O160–H159": 1.36, "N99–H161": 1.2, "F158–H159": 1.03, "O160–H161": 1.4, "Si85–N99": 1.76}, "angles_deg": {"H159–F158–Si85": 65, "N99–Si85–F158": 58, "F158–H159–O160": 173, "H161–O160–H159": 106, "O160–H161–N99": 157, "Si85–N99–H161": 127}, "imaginary_wavenumber_per_cm": 781, "stiff_vibrations_per_cm": [1310, 1323, 1501, 1678, 2189, 2614, 3576], "bonded_neighbours_Å": {"Si85": "F157 1.60, N94 1.67, N79 1.71, N99 1.76", "N99": "H132 1.07, H161 1.20, Si85 1.76, Si72 1.78", "F158": "H159 1.03", "H159": "F158 1.03", "O160": "H162 0.97", "H161": "N99 1.20"}, "bader_charges_e": {"Si85": 3.15, "N99": -1.96, "F158": -0.82, "H159": 0.72, "O160": -1.33, "H161": 0.57}, "gap_eV": {"r²SCAN+rVV10": 4.31, "HSE06-D3(BJ)": 4.87}, "dipole_e_Å": -0.29}, {"state": "intermediate 1", "is": "a minimum", "energy_eV": -0.94, "lengths_Å": {"Si85–F158": 3.37, "O160–H159": 1.03, "N99–H161": 1.03, "F158–H159": 1.46, "O160–H161": 3.18, "Si85–N99": 1.69}, "stiff_vibrations_per_cm": [1307, 1654, 2686, 3115, 3244, 3547], "bonded_neighbours_Å": {"Si85": "F157 1.60, N99 1.69, N94 1.69, N79 1.72", "N99": "H161 1.03, Si85 1.69, Si72 1.70", "F158": "none", "H159": "O160 1.03", "O160": "H162 0.97, H159 1.03", "H161": "N99 1.03"}, "bader_charges_e": {"Si85": 3.15, "N99": -2.06, "F158": -0.82, "H159": 0.7, "O160": -1.37, "H161": 0.51}, "gap_eV": {"r²SCAN+rVV10": 4.09, "HSE06-D3(BJ)": 4.63}, "dipole_e_Å": -0.07, "other_bonds_since_the_reactants": "H132–N140 formed, and N99–H132 parted"}, {"state": "saddle 2", "is": "a saddle", "energy_eV": -0.1, "lengths_Å": {"Si85–F158": 2.27, "O160–H159": 1.0, "N99–H161": 1.04, "F158–H159": 1.63, "O160–H161": 2.8, "Si85–N99": 1.78}, "angles_deg": {"H159–F158–Si85": 135, "N99–Si85–F158": 73, "F158–H159–O160": 170, "H161–O160–H159": 52, "O160–H161–N99": 124, "Si85–N99–H161": 104}, "stiff_vibrations_per_cm": [1341, 1572, 1678, 2233, 3106, 3178, 3802], "bonded_neighbours_Å": {"Si85": "F157 1.60, F158 2.27, N94 1.68, N79 1.78, N99 1.78", "N99": "H161 1.04, H132 1.10, Si72 1.78, Si85 1.78", "F158": "Si85 2.27", "H159": "O160 1.00", "O160": "H162 0.96, H159 1.00", "H161": "N99 1.04"}, "bader_charges_e": {"Si85": 3.15, "N99": -1.89, "F158": -0.84, "H159": 0.69, "O160": -1.33, "H161": 0.5}, "gap_eV": {"r²SCAN+rVV10": 4.14, "HSE06-D3(BJ)": 4.71}, "dipole_e_Å": -0.06}, {"state": "the path's end", "is": "a minimum", "energy_eV": -0.34, "lengths_Å": {"Si85–F158": 1.74, "O160–H159": 0.97, "N99–H161": 1.03, "F158–H159": 1.94, "O160–H161": 2.9, "Si85–N99": 1.85}, "stiff_vibrations_per_cm": [1341, 1617, 1667, 2674, 3197, 3636, 3727], "bonded_neighbours_Å": {"Si85": "F157 1.65, F158 1.74, N94 1.72, N79 1.83, N99 1.85", "N99": "H161 1.03, H132 1.06, Si72 1.76, Si85 1.85", "F158": "Si85 1.74", "H159": "O160 0.97", "O160": "H162 0.97, H159 0.97", "H161": "N99 1.03"}, "bader_charges_e": {"Si85": 3.19, "N99": -1.83, "F158": -0.87, "H159": 0.66, "O160": -1.31, "H161": 0.47}, "gap_eV": {"r²SCAN+rVV10": 3.92, "HSE06-D3(BJ)": 4.44}, "dipole_e_Å": 0.21}, {"state": "the surface after the step", "is": "a minimum", "lengths_Å": {"Si85–F158": 1.7, "N99–H161": 1.04, "Si85–N99": 1.87}, "stiff_vibrations_per_cm": [1309, 1627, 2951, 3087], "bonded_neighbours_Å": {"Si85": "F157 1.66, F158 1.70, N94 1.72, N79 1.82, N99 1.87", "N99": "H161 1.04, H132 1.05, Si72 1.75, Si85 1.87", "F158": "Si85 1.70", "H161": "N99 1.04"}, "bader_charges_e": {"Si85": 3.19, "N99": -1.84, "F158": -0.87, "H161": 0.49}, "gap_eV": {"r²SCAN+rVV10": 3.74, "HSE06-D3(BJ)": 4.26}, "band_edges_from_the_vacuum_eV": {"r²SCAN+rVV10": {"highest_filled": -4.43, "lowest_empty": -0.69}, "HSE06-D3(BJ)": {"highest_filled": -5.03, "lowest_empty": -0.76}}, "dipole_e_Å": 0.51}, {"state": "the leaving gas", "is": "a molecule of H₂O", "lengths_Å": {"O160–H159": 0.96}, "stiff_vibrations_per_cm": [1634, 3779, 3882], "bonded_neighbours_Å": {"H159": "O160 0.96", "O160": "H162 0.96, H159 0.96"}, "bader_charges_e": {"H159": 0.62, "O160": -1.24}, "homo_lumo_gap_eV": {"r²SCAN+rVV10": 7.2, "HSE06-D3(BJ)": 7.96}}]}, "structures": {"about": "Positions in Å of the reacting groups and the atoms that hold them, with the vacuum along +z. The minima and saddles are r²SCAN+rVV10's. The slab is periodic in its plane, so two bonded atoms may be printed a cell apart.", "the path's start": "Si72 -1.12 2.35 11.58; N79 1.93 1.37 11.57; Si85 1.52 2.16 13.02; N94 2.15 3.73 13.24; N99 -0.15 2.33 13.00; H132 -0.55 2.94 13.71; F157 2.01 1.35 14.31; F158 -2.91 6.56 16.79; H159 -2.54 5.69 16.54; O160 -2.19 4.34 15.96; H161 -1.37 4.40 15.42; H162 -2.93 4.38 15.30", "saddle 1": "Si72 -1.15 2.36 11.57; N79 1.88 1.37 11.59; Si85 1.50 2.21 13.04; N94 2.11 3.75 13.23; N99 -0.25 2.35 13.10; H132 -0.60 1.49 13.63; F157 1.91 1.35 14.32; F158 -0.64 3.61 16.78; H159 -1.23 3.52 15.95; O160 -1.88 3.40 14.75; H161 -0.89 3.07 13.82; H162 -2.55 4.10 14.65", "saddle 2": "Si72 -1.15 2.36 11.53; N79 1.88 1.38 11.63; Si85 1.56 2.16 13.20; N94 2.14 3.74 13.20; N99 -0.21 2.33 13.04; H132 -0.72 1.60 13.68; F157 2.37 1.20 14.18; F158 0.73 2.54 15.28; H159 -0.74 2.89 15.88; O160 -1.69 3.13 16.10; H161 -0.43 3.18 13.60; H162 -1.80 3.99 15.68", "the path's end": "Si72 -1.16 2.37 11.51; N79 1.86 1.37 11.67; Si85 1.58 2.09 13.34; N94 2.17 3.70 13.25; N99 -0.22 2.38 12.99; H132 -0.73 1.69 13.61; F157 2.76 1.17 14.03; F158 0.94 2.05 14.96; H159 -0.57 2.67 16.01; O160 -1.40 3.11 16.25; H161 -0.43 3.24 13.52; H162 -1.36 3.89 15.68"}, "notes_on_the_results": {"doubts": ["By intermediate 1, N99–H132 parted too. The equation doesn't show that, and the energies include it."]}, "run_times": ["search for the lowest product with the learned potential PET-MAD and D3(BJ), 3 runs (159 to 162 atoms): 322 to 670 s each on 16 vCPUs (AMD EPYC, Intel Xeon).", "search for the step's paths with the learned potential PET-MAD and D3(BJ) (162 atoms): 5,298 s on 16 vCPUs (AMD EPYC).", "starts for a second search with the learned potential PET-MAD and D3(BJ) (162 atoms): 560 s on 8 vCPUs (AMD EPYC).", "searches for saddles and their ends with a learned potential, and not DFT (162 atoms): 96 s on one shared H100.", "single points on a second search's paths with the learned potential PET-MAD and D3(BJ) (162 atoms): 161 s on 4 vCPUs (AMD EPYC).", "first guesses at the step's saddles with the learned potential PET-MAD and D3(BJ) (159 atoms): 626 s on 16 vCPUs (AMD EPYC).", "relaxations with a learned potential, and not DFT (159 atoms): 34 s on one shared H100.", "checks of the proposed structures with the learned potential PET-MAD and D3(BJ) (159 atoms): 26 s on 8 vCPUs (AMD EPYC).", "search for adsorbed complexes with the learned potential PET-MAD and D3(BJ), 3 runs (162 atoms): 1,143 to 1,555 s each on 16 vCPUs (AMD EPYC).", "single points of a molecule or a capped cluster in HSE06-D3(BJ), ωB97M-V, r²SCAN+rVV10, in a triple-zeta basis, in PySCF, 5 runs (2 to 23 atoms): 10 to 267 s each on 8 vCPUs (AMD EPYC).", "CCSD(T) of a molecule or a capped cluster in a triple-zeta basis, with MP2 in a quadruple-zeta one, in PySCF, 2 runs (21 to 23 atoms): 733 to 1,406 s each on 16 vCPUs (Intel Xeon).", "CCSD(T) of a molecule or a capped cluster in a triple-zeta basis, with MP2 in a quadruple-zeta one, in PySCF, 3 runs (2 to 3 atoms): 6 to 11 s each on 8 vCPUs (AMD EPYC).", "single points of a molecule or a capped cluster in HSE06-D3(BJ), ωB97M-V, r²SCAN+rVV10, in a triple-zeta basis, in PySCF, 5 runs (26 atoms): 146 to 410 s each on 16 vCPUs (AMD EPYC, Intel Xeon).", "CCSD(T) of a molecule or a capped cluster in a triple-zeta basis, with MP2 in a quadruple-zeta one, in PySCF, in which at least one calculation stopped for want of memory, 5 runs (26 atoms): 87 to 165 s each on 16 vCPUs (AMD EPYC, Intel Xeon).", "CCSD(T) of a molecule or a capped cluster in a triple-zeta basis, with MP2 in a quadruple-zeta one, in PySCF, 5 runs (26 atoms): 1,397 to 2,165 s each on 32 vCPUs (AMD EPYC, Intel Xeon)."]}